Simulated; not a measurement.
{"formula": "BiScSe3", "space_group": "R3m", "property": "lattice thermal conductivity", "of": {"temperature_K": 300}, "method": {"name": "the phonons' Boltzmann equation with three-phonon, four-phonon and isotope scattering, and wave-like tunnelling between branches, on forces from r²SCAN+rVV10", "program": "The DFT code, phono3py 4.13 and FourPhonon 1.3, with our own scripts for the force constants", "known_error": "In our test of r²SCAN+rVV10 near 300 K on 14 crystals of layers or chains, and none of molecules, it was typically a factor of 1.4 from the measured value, and mostly too high."}, "notes": ["The crystal is taken as perfectly ordered, and any mixing of its elements on one kind of site, as in a solid solution, would usually lower the conductivity, and greatly if their masses differ widely.", "The conductivity is a mean over directions, for the perfect lattice as it is at 0 K, whether or not that survives to this temperature.", "The force constants were fitted to the forces in 166 randomly displaced supercells, with Born charges found by perturbation theory with r²SCAN.", "Across weak bonds the value is the least sure: in three layered crystals, other random supercells moved it by 11 to 24%, and the ratio of the best direction to the worst by up to 37%.", "The strongest bonds set the cubic forces' share, which says little of a loosely held atom.", "The carriers' medians are weighted by the heat that each mode carries, and that of the free path needn't be the product of the other two. These medians follow whichever modes still carry the heat, so more scattering can raise them.", "The carriers' speed along a direction is only its part that way, and the figures that name no direction are of the mean.", "Branches are counted from the lowest at each wavevector.", "The phonons' mesh has 2,601 wavevectors, and a listed mode's share of the heat is that of all its equivalent wavevectors together. The modes nearest Γ also stand for the longer waves that the mesh misses, so their shares, and those of the lowest frequencies, depend on the mesh.", "Tunnelling between branches is in the conductivity, and is left out of the shares of the heat and of the medians.", "An element's sites are numbered in the order in which the structure lists them.", "Wavevectors q are in the reciprocal axes of the conventional cell.", "The vibrations are calculated without spin–orbit coupling, which can shift them with such heavy atoms.", "The remaining notes are on the crystal's structure and ground state.", "Without spin–orbit coupling, the gap in r²SCAN+rVV10 of a compound of Pb, Bi or Po can be far wider than the real one, as it is in PbTe and Bi₂Te₃.", "With spin–orbit coupling a gap in r²SCAN+rVV10 is usually too narrow, so it needn't be nearer the real one than the gap without."], "values": {"conductivity_W_per_m_K": 3.3, "conductivity_by_axis_W_per_m_K": {"a": 4.2, "b": 4.2, "c": 1.4}, "isotopically_pure_conductivity_W_per_m_K": 3.3, "conductivity_in_100_nm_grains_W_per_m_K": 2.1, "conductivity_by_axis_within_one_100_nm_grain_W_per_m_K": {"a": 2.9, "b": 2.9, "c": 0.47}, "frequency_below_which_heat_is_carried_in_100_nm_grains_cm-1": {"50%": 52, "90%": 101}, "percent_of_heat_by_the_lowest_three_branches_in_100_nm_grains": 71, "lattice_thermal_diffusivity_mm2_per_s": 2.2, "isochoric_heat_capacity_MJ_per_m3_K": 1.5, "heat_carriers": {"median_free_path_nm": 48, "median_speed_km_per_s": 1.8, "median_lifetime_ps": 22, "percent_of_heat_capacity_that_carries_half_the_heat": 1.1}, "heat_carriers_along_the_best_direction": {"median_speed_km_per_s": 1.4, "median_lifetime_ps": 15, "percent_of_heat_capacity_that_carries_half_the_heat": 1.1}, "heat_carriers_along_the_worst_direction": {"median_speed_km_per_s": 1.5, "median_lifetime_ps": 120, "percent_of_heat_capacity_that_carries_half_the_heat": 0.04}, "frequency_below_which_heat_is_carried_cm-1": {"50%": 34, "90%": 92}, "percent_of_heat_by_frequency_cm-1": {"0 to 20": 24, "20 to 40": 34, "40 to 60": 16, "60 to 80": 12, "80 to 100": 7, "100 to 120": 3, "over 120": 4}, "percent_of_heat_by_branch": {"1": 24, "2": 25, "3": 32, "4": 6, "5": 5, "6": 3, "7 to 15": 5}, "modes_that_carry_the_most_heat": [{"branch": 3, "at": "q = (1/17, 0, 0)", "equivalent_wavevectors": 6, "frequency_cm-1": 21, "speed_km_per_s": 3.7, "lifetime_ps": 55, "percent_of_heat": 3.5}, {"branch": 3, "at": "q = (0, 0, 1/3)", "equivalent_wavevectors": 2, "frequency_cm-1": 11, "speed_km_per_s": 2.8, "lifetime_ps": 380, "percent_of_heat": 3.2}, {"branch": 3, "at": "q = (1/17, 0, 1/3)", "equivalent_wavevectors": 6, "frequency_cm-1": 22, "speed_km_per_s": 3.4, "lifetime_ps": 70, "percent_of_heat": 3.1}, {"branch": 1, "at": "q = (0, 1/17, 1/3)", "equivalent_wavevectors": 6, "frequency_cm-1": 12, "speed_km_per_s": 1.8, "lifetime_ps": 250, "percent_of_heat": 3.1}, {"branch": 1, "at": "q = (1/17, 0, 0)", "equivalent_wavevectors": 6, "frequency_cm-1": 10, "speed_km_per_s": 1.8, "lifetime_ps": 140, "percent_of_heat": 2.3}, {"branch": 2, "at": "q = (0, 1/17, 1/3)", "equivalent_wavevectors": 6, "frequency_cm-1": 13, "speed_km_per_s": 2.0, "lifetime_ps": 130, "percent_of_heat": 2.0}, {"branch": 1, "at": "q = (1/17, 1/17, 1/3)", "equivalent_wavevectors": 12, "frequency_cm-1": 18, "speed_km_per_s": 1.8, "lifetime_ps": 99, "percent_of_heat": 1.9}, {"branch": 3, "at": "q = (0, 1/17, 1/3)", "equivalent_wavevectors": 6, "frequency_cm-1": 24, "speed_km_per_s": 3.4, "lifetime_ps": 38, "percent_of_heat": 1.7}], "heat_capacity_weighted_anharmonic_linewidth_percent_of_frequency": 2.1, "cubic_forces_at_classical_thermal_displacements_percent_of_harmonic": 19, "four_phonon_percent_of_heat_carrying_phonons_scattering": 6, "tunnelling_percent_of_conductivity": 2}, "structure": {"cell": {"a": 3.987, "c": 28.801}, "sites": [["Sc", "3a", 0, 0, 0], ["Bi", "3a", 0, 0, 0.2025], ["Se", "3a", 0, 0, 0.3784], ["Se", "3a", 0, 0, 0.6088], ["Se", "3a", 0, 0, 0.8137]], "relaxed_in": "r²SCAN+rVV10", "starting_structure": "a guess, made by putting other elements into a structure that a learned potential had relaxed, and scaling its cell"}, "ground_state": {"method": "r²SCAN+rVV10", "program": "dft", "energy_above_hull_meV_per_atom": 42, "magnetic_order": "none"}, "notes_on_the_results": {"notes": ["The conductivity would be 7% higher without four-phonon scattering, and 4% lower in the relaxation-time approximation.", "Our own correction for the longest sound waves, which phono3py's mesh samples poorly, gives 10% of the conductivity.", "The grains' walls are taken to scatter every phonon. The conductivity in grains includes 0.08 W/(m K) of tunnelling, which was calculated again with the walls' scattering added to the modes' widths. The values by axis within one grain include tunnelling.", "By the fitted force constants, the lowest optical mode at Γ is 50 cm⁻¹, moving the atoms mostly perpendicular to c, with 47% of its kinetic energy on Se (32% on Se1 and 11% on Se2), 37% on Bi and 15% on Sc; and the lowest mode of the waves that double the cell, at q = (0, 0, 3/2), is 17 cm⁻¹, moving the atoms mostly perpendicular to c, with 52% of its kinetic energy on Bi and 41% on Se (17% on Se3 and 13% on Se2). Under 40 cm⁻¹ the fit can be off by tens of cm⁻¹, and can hide a weak instability. A mode can be low because its atoms are heavy, so these shares needn't show which atom is held most loosely.", "A separate calculation of its harmonic spectrum, by frozen waves, found no imaginary mode at its own wavevectors."]}, "run_times": {"this_property": ["Drawing of randomly displaced supercells: 1 s on 4 vCPUs (AMD EPYC).", "r²SCAN+rVV10 single point, 88 runs: from 9 s (30 atoms, 8 k-points) to 32 s (30 atoms, 2×2×2 k-mesh) on 16 vCPUs (AMD EPYC), summing to 18 min.", "r²SCAN+rVV10 single point, 82 runs: from 15 s (20 atoms, 2×2×2 k-mesh) to 36 s (20 atoms, 16 k-points) on 4 vCPUs, summing to 36 min.", "r²SCAN DFPT permittivity and Born charges with their ground state (5 atoms, 242 k-points, further k-points of its own for the field's response): 29 s on 16 vCPUs (AMD EPYC).", "phono3py and FourPhonon, phonon Boltzmann transport with three-phonon scattering and randomly sampled four-phonon processes, after a fit of force constants to given forces (5 atoms, 2,601 three-phonon q-points): 3.6 min on 16 vCPUs (AMD EPYC).", "Together these used 8.3 vCPU-hours."]}}